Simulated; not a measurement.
{"formula": "Cs11Tl6Cl29", "space_group": "C2/m", "property": "electric field gradients and quadrupole couplings", "method": {"name": "r²SCAN+rVV10", "program": "dft", "known_error": "In our tests on 74 crystals, 83 quadrupole couplings of various elements lay typically 10% from the measured ones, and within 25% four times in five, though small ones can be far off."}, "notes": ["The gradients are for atoms at rest. Vzz is the tensor's principal value of largest size. A coupling is the size of eQVzz/h, for the isotope's tabulated quadrupole moment Q (Stone, IAEA, INDC(NDS)-0833, 2021). A site's number counts its element's sites in the structure's order.", "Spin–orbit coupling is left out, which can move the gradients at and beside Tl. In our tests it moved some heavy elements' by next to nothing, and Bi's in Bi₂Se₃ by over half.", "We haven't compared a gradient at Tl1, Tl2 and Tl3 with measurement, so the known error doesn't cover it.", "The remaining notes are on the crystal's structure and ground state.", "The gap of a halide in r²SCAN+rVV10 is typically 25 to 35% too narrow, by our tests."], "caution": "Some of these results are doubtful; see the notes after them.", "structure": {"cell": {"a": 42.363, "b": 7.409, "c": 9.186, "beta": 90.72}, "sites": [["Cs", "2a", 0, 0, 0], ["Cs", "4i", 0.0971, 0, 0.3453], ["Cs", "4i", 0.2146, 0, 0.8006], ["Cs", "4i", 0.3193, 0, 0.5559], ["Cs", "4i", 0.3532, 0, 0.0062], ["Cs", "4i", 0.45, 0, 0.3371], ["Tl", "4i", 0.1039, 0, 0.8178], ["Tl", "4i", 0.2288, 0, 0.2953], ["Tl", "4i", 0.4496, 0, 0.8147], ["Cl", "2b", 0, 0.5, 0], ["Cl", "4f", 0.25, 0.25, 0.5], ["Cl", "4i", 0.0525, 0, 0.6852], ["Cl", "4i", 0.144, 0, 0.0168], ["Cl", "4i", 0.1783, 0, 0.4384], ["Cl", "4i", 0.2861, 0, 0.2157], ["Cl", "4i", 0.3969, 0, 0.6727], ["Cl", "8j", 0.0253, 0.2516, 0.3311], ["Cl", "8j", 0.073, 0.2566, 0.0036], ["Cl", "8j", 0.1268, 0.261, 0.6748], ["Cl", "8j", 0.2131, 0.2629, 0.1339]], "relaxed_in": "r²SCAN+rVV10", "starting_structure": "a measured one from the Crystallography Open Database"}, "values": {"sites": {"Cs1": {"Vzz_1e21_V_per_m2": -0.8, "asymmetry": 0.83, "isotope": "133Cs", "quadrupole_coupling_size_MHz": 0.067, "highest_NQR_line_MHz": 0.013}, "Cs2": {"Vzz_1e21_V_per_m2": -2.67, "asymmetry": 0.14, "isotope": "133Cs", "quadrupole_coupling_size_MHz": 0.221, "highest_NQR_line_MHz": 0.047}, "Cs3": {"Vzz_1e21_V_per_m2": -1.93, "asymmetry": 0.69, "isotope": "133Cs", "quadrupole_coupling_size_MHz": 0.16, "highest_NQR_line_MHz": 0.033}, "Cs4": {"Vzz_1e21_V_per_m2": -1.92, "asymmetry": 0.57, "isotope": "133Cs", "quadrupole_coupling_size_MHz": 0.159, "highest_NQR_line_MHz": 0.033}, "Cs5": {"Vzz_1e21_V_per_m2": -2.35, "asymmetry": 0.58, "isotope": "133Cs", "quadrupole_coupling_size_MHz": 0.195, "highest_NQR_line_MHz": 0.04}, "Cs6": {"Vzz_1e21_V_per_m2": 1.58, "asymmetry": 0.28, "isotope": "133Cs", "quadrupole_coupling_size_MHz": 0.131, "highest_NQR_line_MHz": 0.028}, "Tl1": {"Vzz_1e21_V_per_m2": -20.4, "asymmetry": 0.5}, "Tl2": {"Vzz_1e21_V_per_m2": 11.2, "asymmetry": 0.99}, "Tl3": {"Vzz_1e21_V_per_m2": 9.86, "asymmetry": 0.36}, "Cl1": {"Vzz_1e21_V_per_m2": 16.2, "asymmetry": 0.0, "Vzz_axis": "towards a neighbouring Tl", "isotope": "35Cl", "quadrupole_coupling_size_MHz": 32.0, "highest_NQR_line_MHz": 16.0}, "Cl2": {"Vzz_1e21_V_per_m2": 14.1, "asymmetry": 0.08, "Vzz_axis": "towards a neighbouring Tl", "isotope": "35Cl", "quadrupole_coupling_size_MHz": 27.9, "highest_NQR_line_MHz": 14.0}, "Cl3": {"Vzz_1e21_V_per_m2": 19.7, "asymmetry": 0.01, "Vzz_axis": "towards a neighbouring Tl", "isotope": "35Cl", "quadrupole_coupling_size_MHz": 39.0, "highest_NQR_line_MHz": 19.5}, "Cl4": {"Vzz_1e21_V_per_m2": 19.5, "asymmetry": 0.01, "Vzz_axis": "towards a neighbouring Tl", "isotope": "35Cl", "quadrupole_coupling_size_MHz": 38.4, "highest_NQR_line_MHz": 19.2}, "Cl5": {"Vzz_1e21_V_per_m2": 16.5, "asymmetry": 0.02, "Vzz_axis": "towards a neighbouring Tl", "isotope": "35Cl", "quadrupole_coupling_size_MHz": 32.7, "highest_NQR_line_MHz": 16.3}, "Cl6": {"Vzz_1e21_V_per_m2": 16.7, "asymmetry": 0.09, "Vzz_axis": "towards a neighbouring Tl", "isotope": "35Cl", "quadrupole_coupling_size_MHz": 32.9, "highest_NQR_line_MHz": 16.5}, "Cl7": {"Vzz_1e21_V_per_m2": 13.2, "asymmetry": 0.02, "Vzz_axis": "towards a neighbouring Tl", "isotope": "35Cl", "quadrupole_coupling_size_MHz": 26.0, "highest_NQR_line_MHz": 13.0}, "Cl8": {"Vzz_1e21_V_per_m2": 16.5, "asymmetry": 0.04, "Vzz_axis": "towards a neighbouring Tl", "isotope": "35Cl", "quadrupole_coupling_size_MHz": 32.6, "highest_NQR_line_MHz": 16.3}, "Cl9": {"Vzz_1e21_V_per_m2": 15.9, "asymmetry": 0.05, "Vzz_axis": "towards a neighbouring Tl", "isotope": "35Cl", "quadrupole_coupling_size_MHz": 31.3, "highest_NQR_line_MHz": 15.7}, "Cl10": {"Vzz_1e21_V_per_m2": 14.7, "asymmetry": 0.06, "Vzz_axis": "towards a neighbouring Tl", "isotope": "35Cl", "quadrupole_coupling_size_MHz": 29.0, "highest_NQR_line_MHz": 14.5}, "Cl11": {"Vzz_1e21_V_per_m2": 15.2, "asymmetry": 0.06, "Vzz_axis": "towards a neighbouring Tl", "isotope": "35Cl", "quadrupole_coupling_size_MHz": 30.1, "highest_NQR_line_MHz": 15.1}}}, "ground_state": {"method": "r²SCAN+rVV10", "program": "dft", "energy_above_hull_meV_per_atom": 0, "magnetic_order": "none"}, "notes_on_the_results": {"notes": ["By Löwdin's projections, Cl3's p orbital along the axis of Vzz holds 1.57 electrons, and the two across it 1.88 each on average; Cl4's p orbital along the axis of Vzz holds 1.58 electrons, and the two across it 1.88 each on average; Cl6's p orbital along the axis of Vzz holds 1.61 electrons, and the two across it 1.88 each on average. These counts move charge from anions to cations, so they compare only between sites with like neighbours, and to about 0.03 electron. In our tests such counts followed large changes of a gradient, but not always those of about 10%.", "Where the asymmetry is near 1, Vzz's sign and axis say little."]}, "run_times": {"this_property": ["r²SCAN+rVV10 single point with electric field gradients (46 atoms, 30 k-points): 37 s on 16 vCPUs (AMD EPYC).", "r²SCAN+rVV10 single point (46 atoms, 30 k-points): 70 s on 16 vCPUs (AMD EPYC).", "Together these used 29 vCPU-minutes."]}}